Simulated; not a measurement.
{"series": "recombinative desorption, as the cover of the other sites changes (reaction: Cl* + H* → HCl(g); crystal: Si; face: (001)-2×1; a guest atom: with one Ga atom just under the site; at neighbouring atoms of two dimers in one row (Si–Cl and Si–H))", "what_changes": "the cover of the other sites", "about": "These values are gathered from the members' own records, and the series may have further members that aren't given here. A pair of members is compared in the methods that have both. The methods disagree on it if two put it in opposite orders, each by more than any stated margin, and it's otherwise too close to tell if one is within that margin. Signs are counted likewise. A percentage is null where the mean size is within the margin. Agreement between methods doesn't show that they're right.", "quantities": [{"quantity": "the reaction energy, in eV", "methods_and_checks": ["Plane-wave PAW DFT on slabs in the DFT code, with no zero-point terms. A learned potential proposed the structures, r²SCAN+rVV10 converged them, and any other method is a single point on those. This sort of step missed our check against measurements. Against 6 measured barriers to the desorption of H₂ from Si, Ge and diamond, and of HCl and HBr from Ge, with zero-point terms added and the lowest of our mechanisms for each, r²SCAN+rVV10 was off by 0.33 eV on average (15% of their mean size), and too high in 4. On the same structures the error was 0.34 eV (15%) in HSE06-D3(BJ), 0.43 eV (19%) in rev-vdW-DF2, 0.49 eV (21%) in RPBE. Of 8 differences over 0.3 eV between those cases, r²SCAN+rVV10 had the right sign in 8, and was off by 0.63 eV (39%) on average. Most of the references rest on desorption peaks with an assumed prefactor, and are uncertain by about 15%. The largest misses, on diamond, are each for one mechanism. RPBE has no dispersion term, so can put a state that dispersion binds, as it does a large adsorbed molecule, far too high. The methods' agreement is therefore also counted without it."], "members": [{"member": "H", "r²SCAN+rVV10": 2.41, "HSE06-D3(BJ)": 2.22, "rev-vdW-DF2": 2.35, "RPBE": 2.05}, {"member": "none", "r²SCAN+rVV10": 2.76, "HSE06-D3(BJ)": 2.64, "rev-vdW-DF2": 2.35, "RPBE": 2.05}], "agreement": {"margin": 0.03, "all methods but RPBE": {"on_each_member's_sign": {"agree": 2, "disagree": 0}, "on_each_pair's_order": {"agree": 0, "disagree": 0, "too_close_to_tell": 1}}, "all methods": {"on_each_member's_sign": {"agree": 2, "disagree": 0}, "on_each_pair's_order": {"agree": 0, "disagree": 0, "too_close_to_tell": 1}}, "HSE06-D3(BJ) against r²SCAN+rVV10": {"on_each_member's_sign": {"agree": 2, "disagree": 0}, "on_each_pair's_order": {"agree": 1, "disagree": 0}, "mean_difference": -0.155, "mean_absolute_difference_as_percent_of_the_mean_size": 6.0, "mean_absolute_difference_in_changes_between_members_as_percent_of_their_mean_size": 20.0}, "rev-vdW-DF2 against r²SCAN+rVV10": {"on_each_member's_sign": {"agree": 2, "disagree": 0}, "on_each_pair's_order": {"agree": 0, "disagree": 0, "too_close_to_tell": 1}, "mean_difference": -0.235, "mean_absolute_difference_as_percent_of_the_mean_size": 9.1, "mean_absolute_difference_in_changes_between_members_as_percent_of_their_mean_size": 100.0}, "RPBE against r²SCAN+rVV10": {"on_each_member's_sign": {"agree": 2, "disagree": 0}, "on_each_pair's_order": {"agree": 0, "disagree": 0, "too_close_to_tell": 1}, "mean_difference": -0.535, "mean_absolute_difference_as_percent_of_the_mean_size": 20.7, "mean_absolute_difference_in_changes_between_members_as_percent_of_their_mean_size": 100.0}}}]}